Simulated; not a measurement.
{"formula": "CsEuCr2O8", "space_group": "P-3m1", "property": "effective masses", "method": {"name": "r²SCAN without spin–orbit coupling or phonons, as the bare bands' conductivity masses, averaged over each edge's carriers at 300 K", "program": "The DFT code and BoltzTraP2 26.3.1"}, "notes": ["A carrier's mass is the harmonic mean over directions.", "The distance to the next band is the least at one k-point, among the states within 0.1 eV of the edge.", "A density-of-states mass is that of one band with both spins which would hold as many carriers.", "Spin–orbit coupling on its heavy atoms can change the masses markedly.", "The moments are held in their order, which a real crystal may have lost at 300 K. Another order, even of nearly the same energy, can halve or double a heavy mass.", "Values are capped at 50 mₑ. A heavier mass is only rough, and the interpolation's noise can make it far too light.", "The remaining notes are on the crystal's structure and ground state.", "r²SCAN puts Eu's filled 4f levels too high, which narrows the gap of a compound of divalent Eu or closes it, and its volume can be 5% too small. It also binds trivalent Eu too weakly, by about 0.6 eV for each Eu atom beyond its usual error, in our test against measurement.", "Beside the open 4f shell of trivalent Ce, Eu or Yb, the gap in r²SCAN usually opens at the 4f levels, and was 4 to 8 times too narrow in our tests on five oxides.", "r²SCAN can choose the wrong magnetic order, or give one to a crystal that really has none."], "caution": "Some of these results are doubtful; see the notes after them.", "structure": {"cell": {"a": 5.829, "c": 8.259}, "sites": [["Cs", "1a", 0, 0, 0], ["Eu", "1b", 0, 0, 0.5], ["Cr", "2d", "1/3", "2/3", 0.2635], ["O", "2d", "1/3", "2/3", 0.0702], ["O", "6i", 0.1786, 0.8214, 0.3287]], "relaxed_in": "r²SCAN", "starting_structure": "a guess, made by putting other elements into another crystal's structure, and relaxing or resizing it with learned potentials"}, "values": {"electron_mass_mₑ": 16, "electron_masses_by_direction_mₑ": {"in the ab plane": 11, "along c": "over 50"}, "electron_density_of_states_mass_mₑ": 6.7, "effective_density_of_conduction_states_at_300_K_per_cm3": 4.3e+20, "conduction_bottom_at": "Γ", "distance_to_the_next_conduction_band_of_its_spin_eV": 2.0, "distance_to_the_conduction_bottom_of_the_other_spin_eV": 2.08, "hole_mass_mₑ": 14, "hole_masses_by_direction_mₑ": {"in the ab plane": 9.5, "along c": "over 50"}, "hole_density_of_states_mass_mₑ": 12, "effective_density_of_valence_states_at_300_K_per_cm3": 1.1e+21, "valence_top_at": "M", "distance_to_the_next_valence_band_of_its_spin_eV": 0.0, "distance_to_the_valence_top_of_the_other_spin_eV": 0.37}, "ground_state": {"method": "r²SCAN", "program": "dft", "energy_above_hull_meV_per_atom": 0, "magnetic_order": "ferromagnetic", "kind_of_order_is_decided_in_this_method": false}, "notes_on_the_results": {"notes": ["Electrons, whose edge lies at Γ: 11.1 mₑ in the ab plane and 340 along c, with a harmonic mean of 16.3. Their density-of-states mass, that of one band with both spins which would hold as many carriers as all their valleys do, is 6.65 mₑ. At the edge's own wavevector, the next band of its spin lies 2.00 eV higher. Among the states within 0.1 eV of the edge, that vertical distance is no smaller. The other spin's edge lies about 2.08 eV higher.", "Holes, whose edge lies at M: 9.48 mₑ in the ab plane and 190 along c, with a harmonic mean of 13.9. Their density-of-states mass, that of one band with both spins which would hold as many carriers as all their valleys do, is 12.4 mₑ. At the edge's own wavevector, the next band of its spin lies 0.22 eV lower. Among the states within 0.1 eV of the edge, that vertical distance falls to zero. The other spin's edge lies about 0.37 eV lower.", "HSE06 puts the valence top at Γ, so the holes' masses may differ from these.", "The gap of these bands, 0.62 eV, is well under HSE06's, 3.35, so their edges may be other states than the real ones, or have other shapes.", "The remaining notes are on the crystal's structure and ground state.", "Its Eu has a moment of about 6 μB, which marks it as trivalent, or nearly so. The real trivalent ion has no moment in its ground state, since its orbital moment, which is left out here, cancels its spin. r²SCAN also puts its one empty majority-spin 4f level at or just above the Fermi level, which closes any real gap or makes it far too narrow.", "The magnetic order is undecided, since the lowest states are too close to rank with confidence."], "on_the_method": {"known_error": "We have no test on magnets or on bands as narrow as its electrons' and holes', whose masses depend strongly on the functional, and whose real carriers often hop as small polarons."}}, "run_times": {"this_property": ["r²SCAN single point with band energies, 5 runs (12 atoms, 288 k-points, spin-polarised): from 12 s (bands at 27 k-points) to 56 s (bands at 320 k-points) on 16 vCPUs (Intel Xeon), summing to 2.7 min.", "BoltzTraP2, band interpolation and Boltzmann transport (12 atoms, 11 bands, 130 irreducible k-points): 6 s on 4 vCPUs (AMD EPYC).", "Together these used 44 vCPU-minutes."]}}